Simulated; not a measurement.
{"formula": "Cr3SBr7", "space_group": "P3m1", "property": "effective masses", "method": {"name": "r²SCAN+U+rVV10 without spin–orbit coupling or phonons, as the bare bands' conductivity masses, averaged over each edge's carriers at 300 K", "program": "The DFT code and BoltzTraP2 26.3.1"}, "notes": ["A carrier's mass is the harmonic mean over directions.", "The distance to the next band is the least at one k-point, among the states within 0.1 eV of the edge.", "A density-of-states mass is that of one band with both spins which would hold as many carriers.", "The moments are held in their order, which a real crystal may have lost at 300 K. Another order, even of nearly the same energy, can halve or double a heavy mass.", "These masses can depend strongly on the U, and with the same U two codes differed by a quarter in one of our tests. Real carriers in such a crystal may hop as small polarons, which are left out.", "The remaining notes are on the crystal's structure and ground state.", "In our tests on five chlorides and bromides, the gap in r²SCAN with a U was up to 1.5 eV too narrow.", "r²SCAN+U+rVV10 can choose the wrong magnetic order, or give one to a crystal that really has none."], "caution": "Some of these results are doubtful; see the notes after them.", "structure": {"cell": {"a": 7.228, "c": 6.043}, "sites": [["Cr", "3d", 0.1611, 0.8389, 0], ["S", "1a", 0, 0, 0.2031], ["Br", "1b", "1/3", "2/3", 0.7552], ["Br", "3d", 0.4972, 0.5028, 0.2317], ["Br", "3d", 0.8371, 0.1629, 0.7557]], "relaxed_in": "r²SCAN+U+rVV10 (U = 1 eV on Cr)", "starting_structure": "a calculated one, made by putting other elements into a structure from the Materials Project or the Crystallography Open Database and relaxing it with the learned potential PET-OMat"}, "values": {"electron_mass_mₑ": 1.3, "electron_masses_by_direction_mₑ": {"in the ab plane": 1.0, "along c": 3.5}, "electron_density_of_states_mass_mₑ": 3.3, "effective_density_of_conduction_states_at_300_K_per_cm3": 1.5e+20, "conduction_bottom_at": "L", "distance_to_the_next_conduction_band_of_its_spin_eV": 0.0, "distance_to_the_conduction_bottom_of_the_other_spin_eV": 1.17, "hole_mass_mₑ": 3.5, "hole_masses_by_direction_mₑ": {"in the ab plane": 3.0, "along c": 5.1}, "hole_density_of_states_mass_mₑ": 4.8, "effective_density_of_valence_states_at_300_K_per_cm3": 2.6e+20, "valence_top_at": "K", "distance_to_the_next_valence_band_of_its_spin_eV": 0.0, "distance_to_the_valence_top_of_the_other_spin_eV": 0.2}, "ground_state": {"method": "r²SCAN+U+rVV10", "program": "dft", "energy_above_hull_meV_per_atom": 24, "magnetic_order": "ferromagnetic"}, "notes_on_the_results": {"notes": ["HSE06 puts the valence top at Γ, so the holes' masses may differ from these."], "on_the_method": {"known_error": "We have no test on magnets or on bands as narrow as its holes', whose masses depend strongly on the functional and the U, and whose real carriers often hop as small polarons."}}, "run_times": {"this_property": ["r²SCAN+U+rVV10 single point with band energies, 7 runs (11 atoms, 150 k-points, spin-polarised): from 6 s (bands at 1 k-point) to 1.7 min (bands at 320 k-points) on 16 vCPUs, summing to 4.5 min.", "BoltzTraP2, band interpolation and Boltzmann transport (11 atoms, 12 bands, 523 irreducible k-points): 21 s on 4 vCPUs (AMD EPYC).", "Together these used 74 vCPU-minutes."]}}